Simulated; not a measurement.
{"title": "K dissolved in Mo", "series": ["Guests in Mo, on the host's site", "K in elemental metals, on the host's site"], "method": "Plane-wave PAW DFT in our DFT code, in a neutral periodic cell of the ideal crystal, of fixed size, at 0 K, with no zero-point energy or spin–orbit coupling. The learned potential PET-OMat-S 1.0 proposed starting structures, and gives none of the values. r²SCAN relaxed them with quicker settings: a 2×2×2 k-mesh, a smearing of 0.2 eV, coarser grids, larger cores for a host's late metals, and plane waves that fade out around 390 eV. r²SCAN's energies are single points at those structures, on a 5×5×5 mesh (interpolated from a coarser one) with that cutoff at 450 eV and a search for lower electronic and magnetic states, and are extrapolated from a smearing of 0.1 eV to none. PBEsol, RPBE and optB86b-vdW gave single points on the coarse mesh, with spin only where r²SCAN has moments and with those structures stretched to each one's own lattice, and take r²SCAN's correction for the mesh.", "definitions": "A solution energy is that of putting one guest atom in the crystal, and is positive where that costs energy. The guest comes from body-centred cubic K. A removed host atom joins the host. A relaxation volume is by how much the defect would swell a free crystal, from the cell's pressure. The strain energy is roughly what that swelling would take off the solution energy, and hasn't been taken off. A route's highest saddle includes the making of any vacancy, and so is its activation energy in equilibrium, along its easiest direction. Routes and sites that aren't listed aren't compared, and may be lower.", "known_errors": "These solution energies haven't been checked against measurements. In metals, solutes' activation energies by vacancies were on average 6% off the measured ones, and their differences 74%. That misses our mark for the differences. In tests, a final mesh 1.6 times as dense moved 9 solution energies by 0.03 eV on average (0.9% of their size, and 0.06 eV at most). Cells of twice the size moved 15 solution energies by 0.05 eV on average (1.4% of their size, and 0.19 eV at most). VASP in our DFT code's place moved 9 solution energies by 0.01 eV on average (0.3% of their size, and 0.03 eV at most).", "host": {"name": "Mo", "structure": "body-centred cubic", "space_group": "Im-3m (229)", "r²SCAN lattice constants, Å": [3.151, 3.151, 3.151], "r²SCAN bulk modulus, GPa": 273, "supercell": "108 sites, at least 13.37 Å from their images"}, "sites": {"on the Mo site": {"solution energy, eV": {"r²SCAN": 6.61, "PBEsol": 6.18, "RPBE": 6.57, "optB86b-vdW": 5.98}, "agreement": "r²SCAN, PBEsol, RPBE and optB86b-vdW put it from 5.98 to 6.61 eV, a spread of 10% of r²SCAN's value.", "in r²SCAN": {"guest's nearest atoms' distances, Å": {"Mo": [2.81, 2.81, 2.81, 2.81, 2.81, 2.81, 2.81, 2.81, 3.2, 3.2, 3.2, 3.2, 3.2, 3.2]}, "guest's Bader charge, e": 0.39, "guest's Bader volume, Å³": 12.3, "guest's moment, μB": 0.0, "relaxation volume, Å³": 6.3, "those distances in the perfect crystal, Å": {"Mo": [2.73, 2.73, 2.73, 2.73, 2.73, 2.73, 2.73, 2.73, 3.15, 3.15, 3.15, 3.15, 3.15, 3.15]}, "guest's distance from the site, Å": 0.0, "largest move of a host atom, Å": 0.08, "strain energy of the fixed cell, eV": 0.02, "atoms around the guest (x y z from it, Å)": "Mo 1.62 -1.62 1.62; Mo -1.62 -1.62 -1.62; Mo -1.62 1.62 1.62; Mo -1.62 -1.62 1.62; Mo 1.62 1.62 -1.62; Mo -1.62 1.62 -1.62; Mo 1.62 -1.62 -1.62; Mo 1.62 1.62 1.62; Mo 0.00 -3.20 0.00; Mo 0.00 3.20 0.00; Mo 0.00 0.00 3.20; Mo 3.20 0.00 0.00; Mo -3.20 0.00 0.00; Mo 0.00 0.00 -3.20"}}}, "compared": {"each route's highest saddle over the guest on its lowest site, eV": {"by vacancies": {"r²SCAN": 3.91, "PBEsol": 3.83, "RPBE": 3.51, "optB86b-vdW": 3.69}}}, "run_times": ["r²SCAN relaxation of the perfect supercell, in our DFT code (108 atoms): 127 s on 16 vCPUs (AMD EPYC).", "r²SCAN single points at the full cutoff, on the fine mesh with a search for lower electronic states, and on the coarse mesh, in our DFT code (108 atoms): 882 s on 16 vCPUs (AMD EPYC).", "single points in PBEsol, RPBE, optB86b-vdW, in our DFT code (108 atoms): 174 s on 8 vCPUs (AMD EPYC).", "relaxations of a reference crystal or molecule in each functional, in our DFT code, 4 runs (1 to 2 atoms): 5 to 15 s each on 8 vCPUs (AMD EPYC).", "a search for single sites' forms with the learned potential PET-OMat-S 1.0, which only proposes structures (108 atoms): 34 s on 4 vCPUs (Intel Xeon).", "r²SCAN relaxations of one site, in our DFT code (108 atoms): 147 s on 8 vCPUs (AMD EPYC 9755).", "r²SCAN single points at the full cutoff, on the fine mesh with a search for lower electronic states, and on the coarse mesh, in our DFT code (108 atoms): 42 s on one H100.", "single points in PBEsol, RPBE, optB86b-vdW, in our DFT code (108 atoms): 10 s on one H100."]}